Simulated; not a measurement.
{"material": "P4/mmm FePt(001) on Pm-3m YPt₃(100)", "family": "joints between two conductors", "design": {"substrate": "YPt3", "film": "FePt", "fit": 1}, "method": "One abrupt interface between two stoichiometric slabs in vacuum, at 0 K, with the film strained to the substrate. Indices are on the axes of each space group's standard setting. Each crystal was relaxed beforehand in r²SCAN+rVV10 in VASP. The learned potential PET-MAD ranked its faces and endings, and with D3 chose the arrangement, and but for magnetic metals and some other magnets set the film's thinning and inner displacements and each slab's far face, which DFT holds as they are. r²SCAN+rVV10 in our DFT code (PAW, 480 eV, dipole correction) relaxed up to 6 Å on each side of the interface, and the same atoms of each slab alone, for up to three pairs of endings. The values are those of the pair with the highest work of separation less the cost of its two cuts, which is the potential's less what the bare slabs gain in DFT.", "check_against_measurements": {"summary": "The works were compared with published values for 30 pairs. The 6 pairs of solid elements, whose values rest on estimated surface energies, were 0.27 J/m² off (root mean square), but the 24 of a metal on a carbide, nitride or boride, mostly measured as liquid drops and then raised by 28% (the median by which the solid metals' calculated surface energies exceed their liquids' measured surface tensions), were 1.3 J/m² too high on average, and their differences hardly beat predicting none (1.15 against 1.26 J/m²). The work functions of 41 faces, nearly all of elements, were 0.31 eV off, and 0.11 eV too low on average. Works between other compounds, and the distance, are unchecked. About a fifth of the library was added after this comparison: most of its magnets, ordered alloys and semimetals, every crystal of over 24 atoms, and those with Pr, Nd or a noble gas.", "properties": {"work of separation": {"bar": "missed, with an error in a change of 1.18 J/m², against a bar of 0.45 and 1.44 for predicting no change", "least_change_taken_as_resolved": "1.45 J/m²"}, "contact potential": {"bar": "missed, with an error in a change of 0.41 eV, against a bar of 0.30 and 0.82 for predicting no change", "least_change_taken_as_resolved": "0.45 eV"}}}, "warnings": ["Nothing tests how far the two crystals would react in time, or whether this interface could be grown. Other faces, endings or oxygen contents can give very different values."], "substrate": {"formula": "YPt3", "space_group": "Pm-3m", "lattice_lengths_A": [4.088, 4.088, 4.088], "face": "(100)", "cells_in_the_ending": 1, "outer_planes_before_relaxing": "Pt₂, YPt at 2.0 Å", "on_the_relaxed_bare_face": "each element's outermost atom lies at a depth of 0.0 Å for Pt and 1.9 Å for Y", "bare_work_function_eV": 5.36}, "film": {"formula": "FePt", "space_group": "P4/mmm", "lattice_lengths_A": [2.727, 2.727, 3.709], "face": "(001)", "cells_in_the_ending": 1, "outer_planes_before_relaxing": "Fe, Pt at 1.9 Å", "on_the_relaxed_bare_face": "each element's outermost atom lies at a depth of 0.0 Å for Fe and 1.8 Å for Pt", "note": "The lattice lengths are the unstrained crystal's, and the bare levels the strained film's.", "bare_work_function_eV": 4.53}, "fit": "9 cells of FePt(001) on 4 of YPt₃(100), with [010] along [010], in 66.9 Å² and 120 atoms; the film is strained by −0.1% and −0.1% in the plane and +0.1% along its normal", "values": {"work_of_separation_J_per_m2": 4.74, "shortest_distance_across_A": 2.4, "contact_potential_eV": -0.84}, "standard_errors": {}, "definitions": {"work_of_separation_J_per_m2": "The energy to part the interface into two relaxed slabs, with the film still strained.", "shortest_distance_across_A": "The shortest distance between an atom of the substrate and one of the film.", "contact_potential_eV": "The film's work function less the substrate's, on the bare faces that join."}, "search": ["the learned potential PET-MAD, with D3's dispersion, relaxed 32 placings of 4 pairs of endings, and has a work of separation of 5.86 J/m² for this one", "YPt₃ ends, before relaxing and in one cell of its face, in Pt₂, YPt at 2.0 Å", "FePt ends, before relaxing and in one cell of its face, in Fe, Pt at 1.9 Å", "the potential has no spin, and was given Cr in place of Fe", "in the search, ferromagnetic FePt kept its bulk's structure throughout"], "other_endings": [], "bonding": "shortest distance across 2.40 Å (Fe–Pt, the film's atom first); contacts within 1.17 times their covalent radii and 0.7 Å of both atoms' shortest: Fe–Pt 35.9 per nm² at 2.40–2.86 Å", "structure": {"cell_A": [[8.176, 0.0, 0.0], [0.0, 8.176, 0.0], [0.0, 0.0, 40.32]], "symbols": "Y Pt Pt Pt Y Pt Pt Pt Y Pt Pt Pt Y Pt Pt Pt Y Pt Pt Pt Y Pt Pt Pt Y Pt Pt Pt Y Pt Pt Pt Y Pt Pt Pt Y Pt Pt Pt Y Pt Pt Pt Y Pt Pt Pt Pt Fe Pt Fe Pt Fe Pt Fe Pt Fe Pt Fe Pt Fe Pt Fe Pt Fe Pt Fe Pt Fe Pt Fe Pt Fe Pt Fe Pt Fe Pt Fe Pt Fe Pt Fe Pt Fe Pt Fe Pt Fe Pt Fe Pt Fe Pt Fe Pt Fe Pt Fe Pt Fe Pt Fe Pt Fe Pt Fe Pt Fe Pt Fe Pt Fe Pt Fe Pt Fe Pt Fe", "substrate_atoms": 48, "positions_from_the_learned_potential_A": [[8.18, 0.0, 7.44], [2.04, 2.05, 7.75], [0.0, 2.05, 9.64], [2.04, 0.0, 9.64], [8.18, 0.0, 11.7], [2.04, 2.05, 11.72], [8.16, 2.04, 13.74], [2.05, 0.03, 13.74], [8.11, 0.07, 15.81], [2.04, 2.04, 15.76], [0.52, 2.04, 18.18], [2.04, 7.98, 17.73], [8.18, 4.09, 7.44], [2.04, 6.13, 7.75], [0.0, 6.13, 9.64], [2.04, 4.09, 9.64], [8.18, 4.09, 11.7], [2.04, 6.13, 11.72], [8.15, 6.13, 13.74], [2.04, 4.06, 13.74], [8.11, 4.02, 15.8], [2.04, 6.13, 15.58], [0.2, 6.13, 17.73], [2.04, 4.28, 17.73], [4.09, 0.0, 7.44], [6.13, 2.05, 7.75], [4.09, 2.05, 9.64], [6.13, 0.0, 9.64], [4.09, 0.0, 11.7], [6.13, 2.05, 11.72], [4.11, 2.04, 13.74], [6.13, 0.02, 13.74], [4.16, 0.07, 15.81], [6.13, 2.05, 16.01], [3.56, 2.04, 18.19], [6.13, 7.65, 18.19], [4.09, 4.09, 7.44], [6.13, 6.13, 7.75], [4.09, 6.13, 9.64], [6.13, 4.09, 9.64], [4.09, 4.09, 11.7], [6.13, 6.13, 11.72], [4.12, 6.13, 13.74], [6.13, 4.07, 13.74], [4.15, 4.02, 15.81], [6.13, 6.13, 15.76], [3.89, 6.13, 17.73], [6.13, 4.6, 18.18], [6.13, 4.76, 32.88], [4.77, 6.13, 31.02], [6.13, 4.76, 29.16], [4.77, 6.13, 27.31], [6.13, 4.76, 25.45], [4.77, 6.13, 23.6], [6.13, 4.76, 21.74], [4.77, 6.13, 19.88], [0.68, 4.76, 32.88], [7.5, 6.13, 31.02], [0.68, 4.76, 29.16], [7.5, 6.13, 27.31], [0.68, 4.76, 25.45], [7.5, 6.13, 23.6], [0.68, 4.76, 21.74], [7.5, 6.13, 19.88], [3.41, 4.76, 32.88], [2.04, 6.13, 31.02], [3.41, 4.76, 29.16], [2.04, 6.13, 27.31], [3.41, 4.76, 25.45], [2.04, 6.13, 23.6], [3.41, 4.76, 21.74], [2.04, 6.13, 19.88], [6.13, 2.04, 32.88], [4.77, 3.4, 31.02], [6.13, 2.04, 29.16], [4.77, 3.4, 27.31], [6.13, 2.04, 25.45], [4.77, 3.4, 23.6], [6.13, 2.04, 21.74], [4.77, 3.4, 19.88], [0.68, 2.04, 32.88], [7.5, 3.4, 31.02], [0.68, 2.04, 29.16], [7.5, 3.4, 27.31], [0.68, 2.04, 25.45], [7.5, 3.4, 23.6], [0.68, 2.04, 21.74], [7.5, 3.4, 19.88], [3.41, 2.04, 32.88], [2.04, 3.4, 31.02], [3.41, 2.04, 29.16], [2.04, 3.4, 27.31], [3.41, 2.04, 25.45], [2.04, 3.4, 23.6], [3.41, 2.04, 21.74], [2.04, 3.4, 19.88], [6.13, 7.49, 32.88], [4.77, 0.68, 31.02], [6.13, 7.49, 29.16], [4.77, 0.68, 27.31], [6.13, 7.49, 25.45], [4.77, 0.68, 23.6], [6.13, 7.49, 21.74], [4.77, 0.68, 19.88], [0.68, 7.49, 32.88], [7.5, 0.68, 31.02], [0.68, 7.49, 29.16], [7.5, 0.68, 27.31], [0.68, 7.49, 25.45], [7.5, 0.68, 23.6], [0.68, 7.49, 21.74], [7.5, 0.68, 19.88], [3.41, 7.49, 32.88], [2.04, 0.68, 31.02], [3.41, 7.49, 29.16], [2.04, 0.68, 27.31], [3.41, 7.49, 25.45], [2.04, 0.68, 23.6], [3.41, 7.49, 21.74], [2.04, 0.68, 19.88]], "relaxed_positions_A": [[8.18, 0.0, 7.44], [2.04, 2.05, 7.75], [0.0, 2.05, 9.64], [2.04, 0.0, 9.64], [8.18, 0.0, 11.7], [2.04, 2.05, 11.72], [8.16, 2.04, 13.74], [2.04, 0.02, 13.74], [8.13, 0.05, 15.79], [2.04, 2.04, 15.75], [0.29, 2.04, 18.0], [2.04, 8.06, 17.7], [8.18, 4.09, 7.44], [2.04, 6.13, 7.75], [0.0, 6.13, 9.64], [2.04, 4.09, 9.64], [8.18, 4.09, 11.7], [2.04, 6.13, 11.72], [8.16, 6.13, 13.74], [2.04, 4.07, 13.74], [8.13, 4.04, 15.79], [2.04, 6.13, 15.64], [0.12, 6.13, 17.7], [2.04, 4.2, 17.7], [4.09, 0.0, 7.44], [6.13, 2.05, 7.75], [4.09, 2.05, 9.64], [6.13, 0.0, 9.64], [4.09, 0.0, 11.7], [6.13, 2.05, 11.72], [4.11, 2.04, 13.74], [6.13, 0.02, 13.74], [4.14, 0.05, 15.79], [6.13, 2.04, 15.97], [3.8, 2.04, 18.0], [6.13, 7.89, 18.0], [4.09, 4.09, 7.44], [6.13, 6.13, 7.75], [4.09, 6.13, 9.64], [6.13, 4.09, 9.64], [4.09, 4.09, 11.7], [6.13, 6.13, 11.72], [4.11, 6.13, 13.74], [6.13, 4.07, 13.74], [4.13, 4.04, 15.79], [6.13, 6.13, 15.75], [3.97, 6.13, 17.7], [6.13, 4.37, 18.0], [6.13, 4.77, 32.8], [4.77, 6.13, 30.94], [6.13, 4.77, 29.09], [4.77, 6.13, 27.23], [6.13, 4.77, 25.38], [4.7, 6.13, 23.53], [6.13, 4.76, 21.8], [4.93, 6.13, 19.91], [0.68, 4.77, 32.8], [7.5, 6.13, 30.94], [0.68, 4.77, 29.09], [7.5, 6.13, 27.23], [0.68, 4.77, 25.38], [7.57, 6.13, 23.53], [0.69, 4.78, 21.56], [7.34, 6.13, 19.91], [3.41, 4.77, 32.8], [2.04, 6.13, 30.94], [3.41, 4.77, 29.09], [2.04, 6.13, 27.23], [3.41, 4.77, 25.38], [2.04, 6.13, 23.49], [3.4, 4.78, 21.56], [2.04, 6.13, 19.61], [6.13, 2.04, 32.8], [4.77, 3.41, 30.94], [6.13, 2.04, 29.09], [4.77, 3.41, 27.23], [6.13, 2.04, 25.38], [4.72, 3.45, 23.57], [6.13, 2.04, 21.81], [4.83, 3.35, 19.9], [0.68, 2.04, 32.8], [7.5, 3.41, 30.94], [0.68, 2.04, 29.09], [7.5, 3.41, 27.23], [0.68, 2.04, 25.38], [7.54, 3.45, 23.57], [0.67, 2.04, 21.79], [7.44, 3.35, 19.9], [3.41, 2.04, 32.8], [2.04, 3.41, 30.94], [3.41, 2.04, 29.09], [2.04, 3.41, 27.23], [3.41, 2.04, 25.38], [2.04, 3.48, 23.53], [3.41, 2.04, 21.8], [2.04, 3.25, 19.91], [6.13, 7.49, 32.8], [4.77, 0.68, 30.94], [6.13, 7.49, 29.09], [4.77, 0.68, 27.23], [6.13, 7.49, 25.38], [4.72, 0.63, 23.57], [6.13, 7.5, 21.79], [4.82, 0.74, 19.9], [0.68, 7.49, 32.8], [7.5, 0.68, 30.94], [0.68, 7.49, 29.09], [7.5, 0.68, 27.23], [0.68, 7.49, 25.38], [7.54, 0.63, 23.56], [0.69, 7.48, 21.56], [7.44, 0.74, 19.9], [3.41, 7.49, 32.8], [2.04, 0.68, 30.94], [3.41, 7.49, 29.09], [2.04, 0.68, 27.23], [3.41, 7.49, 25.38], [2.04, 0.61, 23.53], [3.4, 7.48, 21.56], [2.04, 0.84, 19.91]], "largest_force_eV_per_A": 0.079}, "run_times": ["structure search with the learned potential PET-MAD and D3 (120 atoms): 221 s on 16 vCPUs (AMD EPYC).", "r²SCAN+rVV10 relaxation of a slab in our DFT code, 3 runs (48 to 120 atoms): 34 to 2,293 s each on 16 vCPUs (AMD EPYC).", "r²SCAN+rVV10 single point of a slab in our DFT code (120 atoms): 441 s on 60 vCPUs (AMD EPYC).", "r²SCAN+rVV10 single point of a slab in our DFT code, 2 runs (48 to 72 atoms): 36 to 273 s each on 16 vCPUs (AMD EPYC, Intel Xeon)."]}